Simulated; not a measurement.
{"formula": "HfN", "space_group": "Fm-3m", "property": "the elastic constants, and the bulk, shear and Young's moduli", "method": {"name": "small strains, starting from the crystal as relaxed in rVV10", "program": "VASP 6.6.1", "run_in": "rVV10", "as_run": ["VASP strained the relaxed crystal, in rVV10."], "in_general": "The cell is strained slightly along each independent direction, its atoms are relaxed, and the elastic constants are read from the stresses, in the ground state's own method and magnetic order. The moduli are Hill's means for a dense polycrystal at 0 K. They say how a perfect crystal gives at first, and nothing of when it yields or breaks. Our DFT code, VASP or ABINIT gives the forces and stresses, and our own scripts fit the constants to them. Outside our DFT code they also relax the atoms, and they correct VASP's stress for its cutoff."}, "notes": ["VASP strained the relaxed crystal, in rVV10."], "structure": {"cell": {"a": 4.581}, "sites": [["Hf", "4a", 0, 0, 0], ["N", "4b", 0.5, 0.5, 0.5]], "relaxed_in": "rVV10", "starting_structure": "a measured one from the Crystallography Open Database"}, "values": {"bulk_modulus_in_GPa": 263, "shear_modulus_in_GPa": 144, "Young's_modulus_in_GPa": 364}, "notes_on_the_results": {"notes": ["Elastic constants in GPa (atoms relaxed under strains of about 2%): C₁₁ = 562, C₁₂ = 114, C₄₄ = 106.", "A polycrystal, by Hill's mean: bulk modulus 263 GPa, shear modulus 144 GPa, Young's modulus 364 GPa, Poisson's ratio 0.27."]}, "run_times": {"this_calculation": ["The learned potential PET-OMat, finite-difference Hessian to precondition DFT's relaxation, 2 runs (2 atoms): 1 s each on 4 vCPUs (AMD EPYC).", "VASP, rVV10 relaxation in a fixed cell for the elastic constants, 2 runs (2 atoms, 25×25×25 k-mesh, 1 step): 81 to 84 s each on 16 vCPUs.", "Together these used 44 vCPU-minutes."]}}